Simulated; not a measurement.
{"formula": "Li3CrF6", "space_group": "Pna2_1", "property": "Bader charges", "method": {"name": "r²SCAN+U (U = 1 eV on Cr), with Bader's analysis of the density", "program": "our DFT code", "known_error": "In our tests on over 100 crystals, our DFT code's and VASP's mean charges of an element differed by 0.01 e in the median, and by about 0.3 e at most, in perchlorates, where our DFT code's match a calculation with all the electrons."}, "notes": ["A Bader charge is not an oxidation state: in a salt it's usually smaller, and in an alloy it also counts how the atoms share the space.", "Our own script averages the atoms' charges, and gives any maximum of the density on a bond between two like atoms of a non-metal or metalloid to those atoms.", "The remaining notes are on the crystal's structure and ground state.", "In our tests on five chlorides and bromides, the gap in r²SCAN with a U was up to 1.5 eV too narrow. We have tested no fluoride, whose gap may be several eV too narrow.", "r²SCAN+U can choose the wrong magnetic order, or give one to a crystal that really has none."], "caution": "The crystal's structure or ground state is in some doubt; see the notes after the results.", "values": {"mean_charges_e": {"Li": 0.92, "Cr": 2.06, "F": -0.8}, "mean_basin_volumes_Å3": {"Li": 2.9, "Cr": 7.4, "F": 13.8}}, "structure": {"cell": {"a": 9.502, "b": 8.375, "c": 4.971}, "sites": [["Li", "4a", 0.1018, 0.0522, 0], ["Li", "4a", 0.1257, 0.6399, 0.4914], ["Li", "4a", 0.1489, 0.4492, 0.9971], ["Cr", "4a", 0.1286, 0.2606, 0.4977], ["F", "4a", 0.01, 0.4166, 0.6735], ["F", "4a", 0.0221, 0.256, 0.1716], ["F", "4a", 0.0229, 0.0923, 0.6529], ["F", "4a", 0.2299, 0.4398, 0.3516], ["F", "4a", 0.2395, 0.2666, 0.817], ["F", "4a", 0.249, 0.1111, 0.317]], "relaxed_in": "r²SCAN+U (U = 1 eV on Cr)", "starting_structure": "a calculated one from the Materials Cloud three-dimensional crystals database, as copied in the data set Massive Atomic Diversity"}, "ground_state": {"method": "r²SCAN+U", "program": "our DFT code", "energy_above_hull_meV_per_atom": 0, "magnetic_order": "antiferromagnetic", "kind_of_order_is_decided_in_this_method": false}, "notes_on_the_results": {"notes": ["The remaining notes are on the crystal's structure and ground state.", "The magnetic order is undecided, since the lowest states are too close to rank with confidence."]}, "run_times": {"this_property": ["Our DFT code, r²SCAN+U single point with Bader charges (40 atoms, 108 k-points, spin-polarised): 75 s on 16 vCPUs (AMD EPYC)."]}}